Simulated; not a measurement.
{"formula": "Ag3NbSe2S2", "space_group": "Cmm2", "property": "point defect", "of": {"defect": "Nb vacancy"}, "method": {"name": "HSE06 supercell at one k-point, with the atoms held where r²SCAN+rVV10 left them after a search in PBEsol, and corrected for its size", "program": "VASP 6.6.1, with our DFT code for the band gap and the permittivities, and pydefect 0.10.1 for the correction", "known_error": "This sort of defect wasn't checked systematically, but donors' levels deeper than 0.1 eV were 0.3 eV from measured ones on average, and anion vacancies' 0.5 eV; it binds localised holes less deeply than our study in r²SCAN, by up to 2 eV in the widest gaps."}, "notes": ["Charges from +3 to −5 were calculated, in a supercell of 48 atoms whose images lie 10.7 Å apart. There, at one mean-value k-point, away from Γ, VASP relaxed 67 defect structures with PBEsol, and then, with r²SCAN+rVV10, the best at each charge that the defect held. A relaxation stops, often at its first step in the second functional, once it is predicted to gain under 4 meV more in the first or 8 meV in the second, and that gain is counted. One that runs out of steps may have up to 50 meV left. The size correction (after Kumagai and Oba) uses a static permittivity of 5.5 to 5.7 by axis.", "At a charge of −3 or above, the vacancy's holes can bond the anions around it in many ways. So further starting structures brought those anions together, or moved one towards the empty site. The most promising new structures, if any, were also relaxed in r²SCAN+rVV10, and count where it finds them clearly lower. A still lower one isn't ruled out.", "The remaining notes are on the crystal's structure and ground state.", "r²SCAN+rVV10 puts Cu's and Ag's filled d levels too high, so such a compound's gap is typically 0.6 to 1.1 eV too narrow, and can close."], "caution": "Some of these results are doubtful; see the notes after them.", "values": {"host_band_gap_eV": 2.28, "stable_charges": [1, 0, -1], "further_charges_may_be_stable": true, "transition_levels": [{"charges": "+1/0", "above_valence_band_eV": 0.6, "below_conduction_band_eV": 1.68}, {"charges": "0/-1", "above_valence_band_eV": 1.0, "below_conduction_band_eV": 1.28}]}, "structure": {"cell": {"a": 8.347, "b": 8.773, "c": 6.051}, "sites": [["Ag", "2a", 0, 0, 0], ["Ag", "4c", 0.25, 0.25, 0.4981], ["Nb", "2a", 0, 0, 0.4995], ["Se", "4d", 0.2452, 0, 0.7348], ["S", "4e", 0, 0.2163, 0.2748]], "relaxed_in": "r²SCAN+rVV10", "starting_structure": "a calculated one from the Open Quantum Materials Database"}, "ground_state": {"method": "r²SCAN+rVV10", "program": "our DFT code", "energy_above_hull_meV_per_atom": 60, "magnetic_order": "none"}, "notes_on_the_results": {"notes": ["VASP then ran HSE06 on seven of the defect's structures and on the perfect cell, with the atoms held. Those are the states that were stable in r²SCAN or might become so, and the hybrid hasn't tested any other charge. The valence-band top is the perfect cell's highest level, moved by r²SCAN's step from its k-point to the true top, and the gap of 2.3 eV is HSE06's by our DFT code.", "The study in r²SCAN has these doubts. The closed shell at a charge of −3 came out unstable beside a stable open one, from whose structure it wasn't started. So a lower form or spin of it may have been missed, and its energy and levels aren't settled. With the Fermi level at the conduction-band bottom, Ag on Nb's site and a distant vacancy of Ag together cost 0.9 eV less, so there this vacancy may turn into such a pair. The closed shell at a charge of −5 didn't come out stable, but may be, since in r²SCAN the size correction and the valence-band top's move to HSE06's come to over two thirds of its level's height. The hybrid ran only on its structures, so a level beside a charge of −3 isn't settled here either.", "As the Fermi level rises through the gap, the defect's charge goes from +1 to 0, then −1. (+1/0) lies 0.60 eV above the valence-band top and 1.68 eV below the conduction-band bottom. (0/−1) lies 1.00 eV above the valence-band top and 1.28 eV below the conduction-band bottom.", "Counting from the valence-band top, the study from r²SCAN+rVV10's energies, in the same gap, has (+1/0) at 0.26 eV; (0/−1) at 0.99 eV; (−1/−2) unsettled at 1.77 eV; (−2/−4) unsettled at 2.01 eV. That study's energy at a charge of −2 isn't plain r²SCAN's, whose self-interaction tends to spread a carrier. The trapped hole's energy is taken from its orbital, as calculated in the same structure without that carrier. Not all of that study's levels are settled.", "At a charge of −1, one Se atom nearby moves 1.8 Å towards the site, and then has 2 S at 2.22 Å, while one other Se atom moves 1.3 Å away from the site. At a charge of 0, with one unpaired electron and 49% of the atoms' spin on one Se, one Se atom nearby moves 1.8 Å towards the site, and then has 2 S at 2.22 Å, while one other Se atom moves 1.1 Å away from the site. At a charge of +1, one Se atom nearby moves 2.3 Å, into the empty site, and then has 2 S at 2.20 Å and 1 Se at 2.35 Å.", "With self-interaction taken out, the study in r²SCAN traps a hole 2.24 eV from the valence-band top, at a charge of −2. Methods can differ by half an eV or more on such a carrier, even on one structure.", "At a charge of +1 it has in effect become Se on Nb's site beside a vacancy of Se. No barrier to that change was calculated, so a plain vacancy may persist, with other levels. Only the nearest neighbours are listed, so longer bonds may be left out."]}, "run_times": {"this_property": ["Our DFT code, r²SCAN single point, 2 runs (8 atoms): 8 s (48 k-points) and 15 s (180 k-points) on 4 vCPUs (AMD EPYC).", "Our DFT code, r²SCAN single point with band energies, 3 runs (8 atoms, 48 k-points): from 15 s (bands at 7 k-points) to 20 s (bands at 70 k-points) on 4 vCPUs (AMD EPYC), summing to 52 s.", "Our DFT code, HSE06 single point with band energies (8 atoms, 54 k-points, bands at 4 k-points): 70 s on 16 vCPUs (AMD EPYC).", "Our DFT code, r²SCAN single point with band energies (8 atoms, 108 k-points, bands at 4 k-points): 11 s on 4 vCPUs (AMD EPYC).", "Our DFT code, r²SCAN DFPT Γ-point phonons, permittivity and Born charges with their ground state (8 atoms, 105 k-points, further k-points of its own for the field's response): 35 s on 16 vCPUs (AMD EPYC).", "pydefect, finite-size charge corrections, 94 runs: 2 to 3 s each on 4 vCPUs, summing to 3.4 min.", "Its runs, timed or not, include those on the perfect crystal, and the semilocal search for the defect's structures."]}}